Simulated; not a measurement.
{"formula": "Cu4PtO5", "space_group": "P2/m", "property": "Bader charges", "method": {"name": "r²SCAN+U (U = 3 eV on Cu), with Bader's analysis of the density", "program": "our DFT code", "known_error": "In our tests on over 100 crystals, our DFT code's and VASP's mean charges of an element differed by 0.01 e in the median, and by about 0.3 e at most, in perchlorates, where our DFT code's match a calculation with all the electrons."}, "notes": ["Sites are numbered by element in the order of the structure's list, and are given only where an element's atoms differ by 0.05 e or more.", "A Bader charge is not an oxidation state: in a salt it's usually smaller, and in an alloy it also counts how the atoms share the space.", "Our own script averages the atoms' charges, and gives any maximum of the density on a bond between two like atoms of a non-metal or metalloid to those atoms.", "The values leave out spin–orbit coupling.", "The remaining notes are on the crystal's structure and ground state.", "In our tests on ten oxides and oxychlorides of divalent Cu, the gap in r²SCAN with a U missed measured ones by 0.4 eV on average, and was from 1.0 too narrow to 0.4 too wide.", "r²SCAN+U can choose the wrong magnetic order, or give one to a crystal that really has none.", "Where Cu is beyond divalent, the gap and the moments can be false: r²SCAN with a U gave both to LaCuO₃, whose films are paramagnetic metals (Wang et al., arXiv:2504.07369, 2025)."], "caution": "The crystal's structure or ground state is in some doubt; see the notes after the results.", "structure": {"cell": {"a": 4.232, "b": 5.186, "c": 10.436, "beta": 100.76}, "sites": [["Cu", "1a", 0, 0, 0], ["Cu", "1e", 0.5, 0.5, 0], ["Cu", "2m", 0.1968, 0, 0.3949], ["Cu", "2m", 0.4098, 0, 0.8089], ["Cu", "2n", 0.0696, 0.5, 0.1993], ["Pt", "2n", 0.3091, 0.5, 0.6064], ["O", "2k", 0, 0.245, 0.5], ["O", "4o", 0.2068, 0.2492, 0.9047], ["O", "4o", 0.385, 0.2476, 0.2898]], "relaxed_in": "r²SCAN+U (U = 3 eV on Cu)", "starting_structure": "a calculated one from the Materials Project"}, "values": {"mean_charges_e": {"Cu": 1.11, "Pt": 0.88, "O": -1.06}, "charges_of_unlike_sites_e": {"Cu1": 1.11, "Cu2": 1.13, "Cu3": 1.08, "Cu4": 1.11, "Cu5": 1.13, "O1": -1.0, "O2": -1.11, "O3": -1.05}, "mean_basin_volumes_Å3": {"Cu": 10.6, "Pt": 16.8, "O": 10.6}}, "ground_state": {"method": "r²SCAN+U", "program": "our DFT code", "energy_above_hull_meV_per_atom": 15, "magnetic_order": "ferrimagnetic"}, "notes_on_the_results": {"notes": ["The remaining notes are on the crystal's structure and ground state.", "Its opposed Cu moments are equal, as in an antiferromagnet, and it counts as ferrimagnetic only because no symmetry relates their sites.", "In its magnetic order, a distortion shifts atoms by up to 0.01 Å, which is averaged out in the structure that is given."]}, "run_times": {"this_property": ["Our DFT code, r²SCAN+U single point with Bader charges (20 atoms, 192 k-points, spin-polarised): 84 s on 16 vCPUs (AMD EPYC)."]}}